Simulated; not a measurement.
{"formula": "NiRh3Pt4", "space_group": "I4/mmm", "property": "Bader charges", "method": {"name": "r²SCAN, with Bader's analysis of the density", "program": "our DFT code", "known_error": "In our tests on over 100 crystals, our DFT code's and VASP's mean charges of an element differed by 0.01 e in the median, and by about 0.3 e at most, in perchlorates, where our DFT code's match a calculation with all the electrons."}, "notes": ["Sites are numbered by element in the order of the structure's list, and are given only where an element's atoms differ by 0.05 e or more.", "A Bader charge is not an oxidation state: in a salt it's usually smaller, and in an alloy it also counts how the atoms share the space.", "Our own script averages the atoms' charges, and gives any maximum of the density on a bond between two like atoms of a non-metal or metalloid to those atoms.", "Electrons between the atoms, as in an electride, count as an atom's unless the density has a maximum there.", "The values leave out spin–orbit coupling.", "The remaining notes are on the crystal's structure and ground state.", "The magnetic orders were compared without spin–orbit coupling, which is strong on Rh, and can change which is lowest.", "r²SCAN can give a metal moments that are too large, or that the real one lacks, and can choose the wrong order."], "values": {"mean_charges_e": {"Ni": 0.47, "Rh": 0.17, "Pt": -0.25}, "charges_of_unlike_sites_e": {"Rh1": 0.13, "Rh2": 0.2}, "mean_basin_volumes_Å3": {"Ni": 10.0, "Rh": 13.6, "Pt": 15.8}}, "structure": {"cell": {"a": 3.842, "c": 15.461}, "sites": [["Ni", "2a", 0, 0, 0], ["Rh", "2b", 0, 0, 0.5], ["Rh", "4e", 0, 0, 0.2503], ["Pt", "8g", 0, 0.5, 0.1225]], "relaxed_in": "r²SCAN", "starting_structure": "a calculated one from the Alexandria database"}, "ground_state": {"method": "r²SCAN", "program": "our DFT code", "energy_above_hull_meV_per_atom": 18, "magnetic_order": "ferromagnetic"}, "run_times": {"this_property": ["Our DFT code, r²SCAN single point with Bader charges (8 atoms, 784 k-points, spin-polarised): 83 s on 4 vCPUs (AMD EPYC)."]}}